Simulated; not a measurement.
{"formula": "YCuZn", "space_group": "C2/m", "property": "surface energy and work function", "of": {"face": "(0 0 1)", "termination": "YCu, with Zn at 0.98 Å beneath it as cut"}, "method": {"name": "r²SCAN on a slab", "program": "dft", "known_error": "In our r²SCAN tests, work functions were 0.2 eV too low on average and up to 0.7 (37 faces of 16 crystals), and five elements' mean surface energies within 21% of measurement; compounds' are untested."}, "notes": ["The surface stress is rough: in our test on one face of a metal, it went from 0.8 to 1.9 N/m with the mesh and the thickness.", "The slab is bare and stoichiometric. A learned potential (PET-OMat) chose its cut and starting positions, from which r²SCAN relaxed it. A reconstruction may have been missed, and no other thickness was tried."], "structure": {"cell": {"a": 9.69, "b": 4.35, "c": 6.935, "beta": 130.47}, "sites": [["Y", "4i", 0.0487, 0, 0.2981], ["Cu", "4i", 0.3417, 0, 0.2914], ["Zn", "4i", 0.3289, 0, 0.8911]], "relaxed_in": "r²SCAN", "starting_structure": "a calculated one from the Alexandria database", "slab": {"atoms": 18, "thickness_A": 15.8, "surface_cell": {"a": 4.35, "b": 5.31, "gamma": 114.2}}}, "values": {"surface_energy_J_per_m2": 1.17, "work_function_eV": 3.12, "tensile_surface_stress_averaged_over_directions_N_per_m": 0.2, "outer_atoms_move_out_from_slab_middle_A": {"Cu": -0.34, "Y": -0.05}}, "ground_state": {"method": "r²SCAN", "program": "dft", "energy_above_hull_meV_per_atom": 6, "magnetic_order": "none"}, "notes_on_the_results": {"notes": ["The cut breaks 19.0 Y–Cu (3.17 Å), 14.2 Y–Y (3.49 to 3.69 Å), 9.5 Y–Zn (3.13 Å) and 4.7 Cu–Cu (2.50 Å) bonds per nm², for the two new faces together."]}, "run_times": {"this_property": ["The learned potential PET-OMat, first guess at the structure, which DFT may not use (6 atoms): 9 s on 4 vCPUs (AMD EPYC).", "The learned potential PET-OMat, screening and relaxations of candidate slabs, 3 runs (at most 112 atoms): from 28 s (1 face) to 3.3 min (14 faces) on 16 vCPUs (AMD EPYC), summing to 4.4 min.", "r²SCAN relaxation in a fixed cell, 3 runs (cell with vacuum, 4 steps): from 33 s (30 atoms, 30 k-points) to 40 s (18 atoms, 81 k-points) on 16 vCPUs (Intel Xeon), summing to 1.9 min.", "r²SCAN single point, 6 runs: from 19 s (18 atoms, 169 k-points, cell with vacuum) to 69 s (6 atoms, 2,366 k-points) on 16 vCPUs, summing to 4.2 min.", "Together these used 2.8 vCPU-hours.", "These runs were for 3 cuts of its faces together."]}}